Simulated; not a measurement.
{"formula": "Ru2MnSn", "space_group": "Fm-3m", "property": "surface energy and work function", "of": {"face": "(1 1 1)", "terminations": ["half a plane of Ru, with Sn at 0.89 Å beneath it as cut", "half a plane of Ru, with Mn at 0.91 Å beneath it as cut"]}, "method": {"name": "r²SCAN on a slab", "program": "dft", "known_error": "In our r²SCAN tests on four faces of Fe and Ni, work functions were 0.25 to 1.0 eV too low, and Fe's mean surface energy matched measurement; other magnets' are untested."}, "notes": ["Those differ slightly, which adds to the error of any difference between the runs, and can by itself fail a check.", "The slab was started in the crystal's magnetic order, and no other was tried at the face.", "The surface stress is rough: in our test on one face of a metal, it went from 0.8 to 1.9 N/m with the mesh and the thickness.", "The moments are sizes, for each element's outermost atoms, however deep those lie. Each is within a sphere whose radius is about 0.4 of its atom's shortest bond, so a change in that bond at the face changes the value by that alone.", "The cut leaves half of one plane on each side, and a face that ends in a whole plane can have very different values.", "The slab's two sides differ, so its energy and stress are their means, and any pair of numbers is in the order of the terminations.", "The slab is bare and stoichiometric. A learned potential (PET-OMat) chose its cut and starting positions, from which r²SCAN relaxed it, with its middle held. A reconstruction may have been missed, and no other thickness was tried.", "The values leave out spin–orbit coupling.", "The remaining notes are on the crystal's structure and ground state.", "r²SCAN can give a metal moments that are too large, or that the real one lacks, and can choose the wrong order."], "structure": {"cell": {"a": 6.206}, "sites": [["Ru", "8c", 0.25, 0.25, 0.25], ["Mn", "4a", 0, 0, 0], ["Sn", "4b", 0.5, 0.5, 0.5]], "relaxed_in": "r²SCAN", "starting_structure": "a calculated one from the Materials Cloud three-dimensional crystals database, as copied in the data set Massive Atomic Diversity", "slab": {"atoms": 32, "thickness_A": 14.3, "surface_cell": {"a": 4.39, "b": 7.6, "gamma": 90.0}}}, "values": {"mean_surface_energy_J_per_m2": 2.38, "work_function_eV": [4.33, 4.16], "mean_tensile_surface_stress_averaged_over_directions_N_per_m": 2.0, "outer_atoms_move_out_from_slab_middle_A": [{"Ru": -0.45}, {"Ru": -0.24}], "moment_within_spheres_of_topmost_atoms_μB": [{"Mn": {"least": 3.24, "greatest": 3.73}}, {"Mn": 3.96}], "their_moment_within_spheres_in_the_crystal_μB": [{"Mn": 3.63}, {"Mn": 3.63}]}, "ground_state": {"method": "r²SCAN", "program": "dft", "energy_above_hull_meV_per_atom": 0, "magnetic_order": "antiferromagnetic"}, "notes_on_the_results": {"notes": ["The cut breaks 18.0 Mn–Sn (3.10 Å), 18.0 Ru–Mn (2.68 to 2.69 Å), 18.0 Ru–Ru (3.09 to 3.11 Å) and 18.0 Ru–Sn (2.68 to 2.70 Å) bonds per nm², for the two new faces together.", "Another cut of this face gives 2.43 J/m², as the mean of its two sides.", "Another cut of this face gives 2.39 J/m²."]}, "run_times": {"this_property": ["The learned potential PET-OMat, first guess at the structure, which DFT may not use (8 atoms): 14 s on 4 vCPUs (AMD EPYC).", "The learned potential PET-OMat, screening and relaxations of candidate slabs, 3 runs (at most 96 atoms): from 32 s (1 face) to 80 s (8 faces) on 16 vCPUs, summing to 2.4 min.", "r²SCAN relaxation in a fixed cell, 5 runs (spin-polarised, cell with vacuum): from 49 s (16 atoms, 81 k-points, 4 steps) to 4.9 min (32 atoms, 45 k-points, 7 steps) on 16 vCPUs (AMD EPYC), summing to 12 min.", "r²SCAN single point, 8 runs (spin-polarised): from 26 s (8 atoms, 1,690 k-points) to 4.0 min (32 atoms, 91 k-points, cell with vacuum) on 16 vCPUs (AMD EPYC), summing to 17 min.", "r²SCAN single point, 2 runs (spin-polarised, cell with vacuum): 2.1 min (16 atoms, 169 k-points) and 15 min (32 atoms, 104 k-points) on 16 vCPUs (AMD EPYC).", "r²SCAN relaxation in a fixed cell (32 atoms, 45 k-points, spin-polarised, cell with vacuum, 6 steps): 24 min on 16 vCPUs (AMD EPYC).", "Together these used 19 vCPU-hours.", "These runs were for 6 cuts of its faces together."]}}